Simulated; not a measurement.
{"material": "amorphous Si₀.₉Ga₀.₁O₁.₄₂N₀.₃₅ on Ga₂AsSb", "family": "amorphous insulators on silicon, germanium and other cubic channels", "design": {"channel": "Ga2AsSb", "host": "Si", "guest": "Ga", "share": 0.1, "nitrogen": 0.2}, "what": "one periodic stack of amorphous Si₀.₉Ga₀.₁O₁.₄₂N₀.₃₅ and Ga₂AsSb(001), with two interfaces", "formula": "Ga54As20N24O93Sb20Si54", "method": "A stack is periodic, with two abrupt interfaces on Ga₂AsSb(001), and has no native oxide, interlayer, hydrogen or fixed charge. Both of the channel's faces end in Ga. The insulator has just enough extra anions to take the electrons of the faces' cut bonds. The channel is an unstrained, ordered cell of eight atoms, and not a random alloy. The insulator was melted and quenched between the faces by the learned potential PET-MAD, with every mass set to 25 u, under restraints that keep the channel whole, its back bonds free of anions, the anions apart and the film unpolarised. Then r²SCAN relaxed it for up to about eight steps at one k-point, with the channel's inner planes held, and lined up the two sides by the potentials at their atoms. The insulator's edges are medians over 5 cells of the glass alone, which PET-MAD quenched and r²SCAN relaxed. They are from PBE0 with 1/ε∞ of exact exchange, in one snapshot of PET-MAD's zero-point and 300 K vibrations. The channel's edges are HSE06's at r²SCAN's lattice, with the valence edge raised as spin–orbit coupling raises r²SCAN's. The code is our DFT code, but for the channel's lattice and spin–orbit shift and the glass's ε∞, which are VASP's.", "check_against_measurements": {"summary": "This method failed its check, against internal photoemission from one group on 12 channels and photoemission from seven groups on silicon. Between channels, a change in the insulator's conduction edge over the channel's valence edge was 0.68 eV off (root mean square), where 0.5 was allowed and predicting no change gives 0.70. A change of insulator was 0.69 eV off for electrons, against 0.64, and 0.87 for holes, against 0.92. Without silica, both were about twice as far off as predicting no change. Against internal photoemission, the conduction edges of insulators other than silica lay 0.5 eV too low on silicon, on average, and 0.5 eV too high on germanium. Barriers for holes were 0.7 eV too high on average, and Al₂O₃'s and HfO₂'s on silicon 0.9 to 2.3 eV too high. Nine of the alloy channels weren't compared, SiGe among them. The channel's gap, which the barrier for electrons subtracts, is unchecked, as are the density, the permittivity and the bonds.", "properties": {}}, "caveats": ["The potential feels no long-range field, and it sets where the ions near the interface end up, and so the interface's dipole. Melting eight pairs again in r²SCAN moved their mean barriers by up to 0.7 eV, and the standard errors leave that out.", "A stack has a gap if r²SCAN gives it over 0.3 eV at its one k-point. The others are averaged in, and the mean is unsound if they are the majority.", "By our own rule, a cell is partly crystallised if its cations' strongest Bragg peak is over half a perfect crystal's. Glassy ones have 0.15 to 0.4 of it, and some lie between.", "The hybrid's gaps of these glasses can miss those of real films by about 2 eV either way. Silica's is 9.9 eV against a measured 8.9 (Afanas'ev and Stesmans, 2000)."], "this_stack": {"electron_barrier_ev": 3.605, "hole_barrier_ev": 3.368, "r2scan_gap_at_one_k_point_ev": 0.845}, "mean_of_all_stacks": {"electron_barrier_ev": null, "hole_barrier_ev": null, "percent_with_a_gap": 40.0}, "partly_crystallised": false, "strongest_bragg_peak_of_the_cations": 0.139, "mean_atom_of_the_channel_faces": {"bonds_to_insulator_anions": 1.688, "bonds_to_insulator_cations": 0.25, "bonds_along_the_face": 0.125, "share_with_under_four_bonds": 0.25}, "largest_force_left_ev_angstrom": 0.44, "quench_ps": 13.8, "structure_from_learned_potential": {"lattice_angstrom": [[11.814, 0.0, 0.0], [0.0, 11.814, 0.0], [0.0, 0.0, 34.251]], "sites_fractional": [["Ga", 0.0283, 0.0444, 0.4258], ["Ga", 0.2789, 0.3322, 0.4168], ["Ga", 0.943, 0.4856, 0.4474], ["Ga", 0.2243, 0.7685, 0.4546], ["Ga", 0.454, 0.9146, 0.42], ["Ga", 0.746, 0.2818, 0.428], ["Ga", 0.4503, 0.4442, 0.4294], ["Ga", 0.7737, 0.764, 0.4299], ["As", 0.1105, 0.3919, 0.3833], ["Sb", 0.3708, 0.1212, 0.3962], ["As", 0.1259, 0.8774, 0.3966], ["Sb", 0.3884, 0.6309, 0.3911], ["As", 0.6119, 0.3799, 0.3865], ["Sb", 0.8653, 0.1347, 0.3871], ["As", 0.6311, 0.8642, 0.3869], ["Sb", 0.8846, 0.6189, 0.3899], ["Ga", 0.0127, 0.251, 0.344], ["Ga", 0.2428, 0.0025, 0.3481], ["Ga", 0.0143, 0.7536, 0.3477], ["Ga", 0.2379, 0.51, 0.3453], ["Ga", 0.5058, 0.2389, 0.3468], ["Ga", 0.7389, 0.0001, 0.3451], ["Ga", 0.5143, 0.7469, 0.3434], ["Ga", 0.7382, 0.5014, 0.346], ["As", 0.125, 0.125, 0.3018], ["Sb", 0.375, 0.375, 0.3018], ["As", 0.125, 0.625, 0.3018], ["Sb", 0.375, 0.875, 0.3018], ["As", 0.625, 0.125, 0.3018], ["Sb", 0.875, 0.375, 0.3018], ["As", 0.625, 0.625, 0.3018], ["Sb", 0.875, 0.875, 0.3018], ["Ga", 0.0087, 0.0, 0.2587], ["Ga", 0.2413, 0.25, 0.2587], ["Ga", 0.0087, 0.5, 0.2587], ["Ga", 0.2413, 0.75, 0.2587], ["Ga", 0.5087, 0.0, 0.2587], ["Ga", 0.7413, 0.25, 0.2587], ["Ga", 0.5087, 0.5, 0.2587], ["Ga", 0.7413, 0.75, 0.2587], ["As", 0.125, 0.375, 0.2156], ["Sb", 0.375, 0.125, 0.2156], ["As", 0.125, 0.875, 0.2156], ["Sb", 0.375, 0.625, 0.2156], ["As", 0.625, 0.375, 0.2156], ["Sb", 0.875, 0.125, 0.2156], ["As", 0.625, 0.875, 0.2156], ["Sb", 0.875, 0.625, 0.2156], ["Ga", 0.0087, 0.25, 0.1725], ["Ga", 0.2413, 0.0, 0.1725], ["Ga", 0.0087, 0.75, 0.1725], ["Ga", 0.2413, 0.5, 0.1725], ["Ga", 0.5087, 0.25, 0.1725], ["Ga", 0.7413, 0.0, 0.1725], ["Ga", 0.5087, 0.75, 0.1725], ["Ga", 0.7413, 0.5, 0.1725], ["As", 0.125, 0.125, 0.1293], ["Sb", 0.375, 0.375, 0.1293], ["As", 0.125, 0.625, 0.1293], ["Sb", 0.375, 0.875, 0.1293], ["As", 0.625, 0.125, 0.1293], ["Sb", 0.875, 0.375, 0.1293], ["As", 0.625, 0.625, 0.1293], ["Sb", 0.875, 0.875, 0.1293], ["Ga", 0.0013, 0.0047, 0.0867], ["Ga", 0.2364, 0.2552, 0.0889], ["Ga", 0.0006, 0.5129, 0.0857], ["Ga", 0.2387, 0.7545, 0.0844], ["Ga", 0.5045, 0.0013, 0.0873], ["Ga", 0.7338, 0.2558, 0.0864], ["Ga", 0.5107, 0.5059, 0.0863], ["Ga", 0.7403, 0.7467, 0.0845], ["As", 0.1225, 0.3846, 0.048], ["Sb", 0.3632, 0.1247, 0.0481], ["As", 0.1076, 0.8771, 0.0436], ["Sb", 0.3734, 0.6244, 0.0406], ["As", 0.6346, 0.3937, 0.0432], ["Sb", 0.8675, 0.1303, 0.0436], ["As", 0.6156, 0.8718, 0.0416], ["Sb", 0.8819, 0.6453, 0.0351], ["Ga", 0.0188, 0.2538, 0.0059], ["Ga", 0.2055, 0.0229, 0.008], ["Ga", 0.0198, 0.7737, 0.9848], ["Ga", 0.2024, 0.5275, 0.0028], ["Ga", 0.4867, 0.2768, 0.0155], ["Ga", 0.7041, 0.0278, 0.0064], ["Ga", 0.5182, 0.7327, 0.996], ["Ga", 0.8335, 0.4581, 0.9967], ["O", 0.4842, 0.0478, 0.7542], ["O", 0.8503, 0.4989, 0.9323], ["O", 0.5981, 0.0783, 0.5224], ["O", 0.1229, 0.9103, 0.7139], ["Si", 0.4473, 0.0483, 0.8922], ["O", 0.2944, 0.7817, 0.5731], ["N", 0.1928, 0.2648, 0.8135], ["O", 0.0591, 0.0665, 0.9096], ["Si", 0.5051, 0.4604, 0.6436], ["Si", 0.1616, 0.509, 0.4843], ["Si", 0.2976, 0.8813, 0.5402], ["O", 0.7608, 0.8951, 0.9044], ["Si", 0.9808, 0.9677, 0.8128], ["O", 0.3999, 0.9238, 0.9036], ["Si", 0.2802, 0.886, 0.9221], ["O", 0.2075, 0.5287, 0.5944], ["N", 0.6644, 0.6357, 0.7493], ["Si", 0.3485, 0.0482, 0.5947], ["N", 0.0217, 0.4952, 0.4968], ["Ga", 0.1303, 0.3986, 0.5966], ["Si", 0.0533, 0.2285, 0.8062], ["O", 0.5765, 0.0299, 0.8808], ["Si", 0.7002, 0.8163, 0.5796], ["Si", 0.3294, 0.668, 0.7533], ["O", 0.5405, 0.4518, 0.7576], ["Si", 0.5759, 0.5815, 0.5719], ["Ga", 0.9337, 0.1085, 0.8741], ["N", 0.9825, 0.4001, 0.5776], ["O", 0.2672, 0.5254, 0.9524], ["O", 0.5543, 0.5036, 0.6859], ["N", 0.7609, 0.3057, 0.5933], ["Si", 0.5885, 0.1953, 0.4988], ["Si", 0.624, 0.5114, 0.7251], ["O", 0.3971, 0.321, 0.9727], ["O", 0.0771, 0.2242, 0.6869], ["Si", 0.2695, 0.5471, 0.636], ["Si", 0.9858, 0.2069, 0.7209], ["Si", 0.2059, 0.6451, 0.9413], ["O", 0.368, 0.3583, 0.788], ["Si", 0.9665, 0.391, 0.5279], ["O", 0.8737, 0.9673, 0.7831], ["N", 0.6607, 0.5458, 0.8901], ["Si", 0.3729, 0.2532, 0.9336], ["O", 0.6797, 0.3279, 0.8625], ["Si", 0.1651, 0.5006, 0.7132], ["Ga", 0.8438, 0.8651, 0.6599], ["O", 0.2507, 0.991, 0.566], ["O", 0.572, 0.7459, 0.8728], ["Ga", 0.2901, 0.2307, 0.8531], ["O", 0.6898, 0.9101, 0.8351], ["O", 0.9692, 0.2083, 0.6211], ["O", 0.1397, 0.6339, 0.8994], ["O", 0.2424, 0.2063, 0.9192], ["O", 0.7528, 0.8163, 0.623], ["N", 0.7785, 0.1098, 0.8757], ["O", 0.88, 0.285, 0.9003], ["O", 0.0803, 0.8979, 0.7916], ["Si", 0.5854, 0.9986, 0.726], ["O", 0.0432, 0.5403, 0.7275], ["Si", 0.3506, 0.0597, 0.7425], ["Si", 0.0585, 0.9218, 0.8997], ["Si", 0.0954, 0.1861, 0.6414], ["O", 0.5928, 0.167, 0.9981], ["Si", 0.8028, 0.5674, 0.8934], ["Si", 0.748, 0.8146, 0.4982], ["O", 0.5479, 0.0215, 0.6807], ["O", 0.3885, 0.3331, 0.8934], ["O", 0.2391, 0.1946, 0.513], ["Si", 0.8029, 0.3434, 0.6882], ["N", 0.011, 0.1063, 0.828], ["O", 0.601, 0.8625, 0.7304], ["Si", 0.7459, 0.2426, 0.8913], ["N", 0.3938, 0.9237, 0.6234], ["O", 0.7925, 0.8185, 0.5436], ["Si", 0.7475, 0.5976, 0.7897], ["Si", 0.1361, 0.2418, 0.4867], ["N", 0.9563, 0.9118, 0.8627], ["N", 0.8797, 0.5414, 0.7849], ["O", 0.0621, 0.2023, 0.7604], ["O", 0.3094, 0.1899, 0.7448], ["Si", 0.3894, 0.4763, 0.5219], ["O", 0.0654, 0.5286, 0.8357], ["N", 0.1174, 0.1478, 0.9855], ["O", 0.4575, 0.4669, 0.4815], ["O", 0.3276, 0.6743, 0.6381], ["O", 0.7047, 0.0521, 0.74], ["O", 0.3687, 0.7781, 0.4293], ["O", 0.9198, 0.0859, 0.7187], ["N", 0.1926, 0.2705, 0.6185], ["Si", 0.177, 0.8895, 0.7573], ["Si", 0.9449, 0.4741, 0.8222], ["O", 0.8473, 0.6955, 0.8954], ["Si", 0.8313, 0.9971, 0.738], ["Si", 0.3915, 0.4685, 0.8769], ["O", 0.7282, 0.6933, 0.4764], ["O", 0.9693, 0.3372, 0.8164], ["Si", 0.3656, 0.2233, 0.5278], ["O", 0.5741, 0.6926, 0.9487], ["Si", 0.1621, 0.1078, 0.9418], ["Si", 0.1296, 0.5144, 0.8768], ["O", 0.6643, 0.0224, 0.9544], ["O", 0.8813, 0.3961, 0.6518], ["O", 0.6162, 0.9246, 0.5741], ["Si", 0.5589, 0.6437, 0.9047], ["O", 0.4026, 0.1384, 0.5624], ["O", 0.1641, 0.5104, 0.6661], ["Si", 0.94, 0.3888, 0.9269], ["O", 0.3728, 0.1067, 0.8584], ["O", 0.2313, 0.8441, 0.5011], ["Si", 0.6288, 0.4527, 0.8516], ["O", 0.8646, 0.3588, 0.4462], ["O", 0.6595, 0.1938, 0.4596], ["O", 0.1076, 0.149, 0.4538], ["O", 0.6215, 0.8735, 0.4985], ["O", 0.1884, 0.3663, 0.4683], ["Si", 0.42, 0.0169, 0.6614], ["O", 0.5555, 0.5629, 0.6177], ["O", 0.8309, 0.3815, 0.5224], ["N", 0.983, 0.8477, 0.9341], ["N", 0.8946, 0.3144, 0.7253], ["O", 0.4523, 0.2108, 0.4912], ["Si", 0.7032, 0.9864, 0.8743], ["N", 0.3645, 0.4444, 0.6464], ["N", 0.232, 0.9858, 0.9535], ["O", 0.3732, 0.5863, 0.7894], ["O", 0.5457, 0.7761, 0.7977], ["O", 0.8646, 0.4927, 0.8605], ["O", 0.6841, 0.4931, 0.8117], ["O", 0.439, 0.5724, 0.9031], ["Si", 0.5956, 0.1403, 0.9512], ["Si", 0.7203, 0.37, 0.5497], ["Si", 0.6361, 0.7841, 0.8325], ["O", 0.6711, 0.2406, 0.9309], ["O", 0.1843, 0.886, 0.8872], ["O", 0.2901, 0.7578, 0.9389], ["O", 0.6257, 0.2956, 0.5281], ["Si", 0.8997, 0.3259, 0.6104], ["O", 0.196, 0.8389, 0.6453], ["Ga", 0.918, 0.4645, 0.7393], ["O", 0.8285, 0.8759, 0.4652], ["Si", 0.4461, 0.469, 0.7912], ["O", 0.6712, 0.4954, 0.5564], ["N", 0.1177, 0.6529, 0.9804], ["Si", 0.5671, 0.7471, 0.7515], ["O", 0.4568, 0.5634, 0.5496], ["N", 0.4879, 0.4581, 0.84], ["O", 0.9873, 0.8812, 0.6506], ["O", 0.1796, 0.6152, 0.4545], ["O", 0.2445, 0.7707, 0.7643], ["O", 0.7431, 0.7026, 0.821], ["O", 0.1979, 0.3837, 0.7377], ["Si", 0.6623, 0.2831, 0.6297], ["O", 0.2588, 0.4766, 0.8663], ["N", 0.9376, 0.3546, 0.9745], ["O", 0.4277, 0.9201, 0.5291], ["N", 0.3736, 0.1297, 0.6356], ["O", 0.0577, 0.4232, 0.9046], ["O", 0.446, 0.7115, 0.7334], ["Si", 0.2596, 0.2983, 0.7678], ["O", 0.2651, 0.588, 0.7238], ["O", 0.2591, 0.5214, 0.5168], ["O", 0.2658, 0.9883, 0.77], ["O", 0.3729, 0.353, 0.5437], ["Si", 0.8783, 0.8282, 0.899], ["Ga", 0.3555, 0.2883, 0.6305], ["Si", 0.5614, 0.9506, 0.5314], ["N", 0.7097, 0.251, 0.6731], ["N", 0.4608, 0.139, 0.9315], ["Si", 0.1083, 0.9244, 0.6653], ["O", 0.7504, 0.4594, 0.7136], ["O", 0.6212, 0.7088, 0.5697], ["N", 0.5318, 0.3294, 0.624], ["O", 0.0295, 0.2732, 0.5137], ["Si", 0.3065, 0.8027, 0.6203], ["O", 0.3389, 0.0015, 0.6999], ["O", 0.8232, 0.8855, 0.7109], ["O", 0.1259, 0.0514, 0.6471]]}, "structure_after_r2scan": {"lattice_angstrom": [[11.814, 0.0, 0.0], [0.0, 11.814, 0.0], [0.0, 0.0, 34.251]], "sites_fractional": [["Ga", 0.0303, 0.0427, 0.4244], ["Ga", 0.2719, 0.3324, 0.4158], ["Ga", 0.8974, 0.5267, 0.4649], ["Ga", 0.2187, 0.7552, 0.4515], ["Ga", 0.4437, 0.909, 0.4151], ["Ga", 0.7472, 0.2922, 0.4289], ["Ga", 0.4493, 0.4335, 0.4295], ["Ga", 0.7886, 0.7665, 0.4217], ["As", 0.1089, 0.3948, 0.3808], ["Sb", 0.3663, 0.1181, 0.3972], ["As", 0.1231, 0.8741, 0.3954], ["Sb", 0.3971, 0.6233, 0.3894], ["As", 0.61, 0.3792, 0.385], ["Sb", 0.8691, 0.1433, 0.3881], ["As", 0.6301, 0.8673, 0.3866], ["Sb", 0.8998, 0.6075, 0.3897], ["Ga", 0.0151, 0.2517, 0.3429], ["Ga", 0.2418, 0.002, 0.3477], ["Ga", 0.0118, 0.751, 0.3465], ["Ga", 0.2415, 0.5097, 0.3443], ["Ga", 0.5032, 0.2368, 0.3467], ["Ga", 0.7429, 0.006, 0.3456], ["Ga", 0.5168, 0.7487, 0.3423], ["Ga", 0.7409, 0.5034, 0.3465], ["As", 0.125, 0.125, 0.3018], ["Sb", 0.375, 0.375, 0.3018], ["As", 0.125, 0.625, 0.3018], ["Sb", 0.375, 0.875, 0.3018], ["As", 0.625, 0.125, 0.3018], ["Sb", 0.875, 0.375, 0.3018], ["As", 0.625, 0.625, 0.3018], ["Sb", 0.875, 0.875, 0.3018], ["Ga", 0.0087, 0.0, 0.2587], ["Ga", 0.2413, 0.25, 0.2587], ["Ga", 0.0087, 0.5, 0.2587], ["Ga", 0.2413, 0.75, 0.2587], ["Ga", 0.5087, 0.0, 0.2587], ["Ga", 0.7413, 0.25, 0.2587], ["Ga", 0.5087, 0.5, 0.2587], ["Ga", 0.7413, 0.75, 0.2587], ["As", 0.125, 0.375, 0.2156], ["Sb", 0.375, 0.125, 0.2156], ["As", 0.125, 0.875, 0.2156], ["Sb", 0.375, 0.625, 0.2156], ["As", 0.625, 0.375, 0.2156], ["Sb", 0.875, 0.125, 0.2156], ["As", 0.625, 0.875, 0.2156], ["Sb", 0.875, 0.625, 0.2156], ["Ga", 0.0087, 0.25, 0.1725], ["Ga", 0.2413, 0.0, 0.1725], ["Ga", 0.0087, 0.75, 0.1725], ["Ga", 0.2413, 0.5, 0.1725], ["Ga", 0.5087, 0.25, 0.1725], ["Ga", 0.7413, 0.0, 0.1725], ["Ga", 0.5087, 0.75, 0.1725], ["Ga", 0.7413, 0.5, 0.1725], ["As", 0.125, 0.125, 0.1293], ["Sb", 0.375, 0.375, 0.1293], ["As", 0.125, 0.625, 0.1293], ["Sb", 0.375, 0.875, 0.1293], ["As", 0.625, 0.125, 0.1293], ["Sb", 0.875, 0.375, 0.1293], ["As", 0.625, 0.625, 0.1293], ["Sb", 0.875, 0.875, 0.1293], ["Ga", 0.0033, 0.0021, 0.0864], ["Ga", 0.2396, 0.2517, 0.0885], ["Ga", 0.0046, 0.5097, 0.0851], ["Ga", 0.2424, 0.75, 0.0844], ["Ga", 0.5053, 0.0004, 0.0868], ["Ga", 0.7376, 0.2512, 0.0862], ["Ga", 0.5151, 0.5034, 0.0857], ["Ga", 0.7419, 0.7443, 0.0839], ["As", 0.1256, 0.3795, 0.0467], ["Sb", 0.3657, 0.1226, 0.0462], ["As", 0.1097, 0.8701, 0.0438], ["Sb", 0.3773, 0.6196, 0.0393], ["As", 0.6416, 0.3898, 0.0424], ["Sb", 0.8698, 0.1256, 0.0425], ["As", 0.6152, 0.8667, 0.041], ["Sb", 0.884, 0.6408, 0.0336], ["Ga", 0.0227, 0.245, 0.0049], ["Ga", 0.2087, 0.0127, 0.0077], ["Ga", 0.0262, 0.7644, 0.9842], ["Ga", 0.21, 0.5196, 0.0012], ["Ga", 0.4952, 0.2721, 0.0139], ["Ga", 0.7074, 0.0193, 0.006], ["Ga", 0.5234, 0.7267, 0.9936], ["Ga", 0.8393, 0.449, 0.9974], ["O", 0.499, 0.021, 0.75], ["O", 0.8641, 0.4975, 0.9307], ["O", 0.6017, 0.0227, 0.5032], ["O", 0.1369, 0.882, 0.7126], ["Si", 0.4585, 0.0433, 0.8898], ["O", 0.3008, 0.7596, 0.5699], ["N", 0.2047, 0.2499, 0.8107], ["O", 0.0712, 0.0578, 0.9076], ["Si", 0.515, 0.4347, 0.6428], ["Si", 0.1564, 0.4997, 0.4847], ["Si", 0.3096, 0.8549, 0.5358], ["O", 0.7716, 0.8871, 0.9038], ["Si", 0.993, 0.9528, 0.8108], ["O", 0.4067, 0.921, 0.9016], ["Si", 0.2899, 0.8788, 0.921], ["O", 0.2155, 0.5064, 0.5917], ["N", 0.6703, 0.6126, 0.7477], ["Si", 0.3678, 0.026, 0.5895], ["N", 0.0189, 0.4889, 0.5014], ["Ga", 0.1343, 0.38, 0.6001], ["Si", 0.0661, 0.2157, 0.8042], ["O", 0.5869, 0.0189, 0.8785], ["Si", 0.7188, 0.785, 0.5759], ["Si", 0.3339, 0.6425, 0.7521], ["O", 0.545, 0.4261, 0.757], ["Si", 0.5863, 0.549, 0.5699], ["Ga", 0.9443, 0.089, 0.8712], ["N", 0.9857, 0.3842, 0.5813], ["O", 0.2754, 0.5182, 0.9504], ["O", 0.5576, 0.4825, 0.6855], ["N", 0.7683, 0.2803, 0.595], ["Si", 0.6028, 0.1577, 0.4941], ["Si", 0.6283, 0.4871, 0.7246], ["O", 0.4119, 0.317, 0.9701], ["O", 0.0835, 0.2086, 0.6856], ["Si", 0.2803, 0.5268, 0.6327], ["Si", 0.9964, 0.1846, 0.7204], ["Si", 0.2159, 0.6393, 0.9401], ["O", 0.3878, 0.3191, 0.7926], ["Si", 0.9733, 0.3777, 0.5315], ["O", 0.8855, 0.943, 0.7812], ["N", 0.6726, 0.5365, 0.8886], ["Si", 0.3814, 0.2446, 0.9324], ["O", 0.6873, 0.3153, 0.862], ["Si", 0.1831, 0.4737, 0.7103], ["Ga", 0.8588, 0.8388, 0.6576], ["O", 0.2724, 0.9703, 0.5597], ["O", 0.5849, 0.7352, 0.8707], ["Ga", 0.3291, 0.238, 0.8426], ["O", 0.7052, 0.8975, 0.8343], ["O", 0.9762, 0.1844, 0.6207], ["O", 0.1501, 0.628, 0.8979], ["O", 0.2524, 0.1974, 0.9227], ["O", 0.7671, 0.7974, 0.6196], ["N", 0.7902, 0.1006, 0.8743], ["O", 0.8881, 0.283, 0.8996], ["O", 0.0934, 0.8827, 0.7903], ["Si", 0.5989, 0.9725, 0.7214], ["O", 0.0608, 0.4918, 0.7281], ["Si", 0.3656, 0.0333, 0.7391], ["Si", 0.0707, 0.913, 0.8996], ["Si", 0.1026, 0.1638, 0.6408], ["O", 0.6001, 0.16, 0.9972], ["Si", 0.815, 0.5598, 0.8914], ["Si", 0.778, 0.7714, 0.4966], ["O", 0.561, 0.9978, 0.6763], ["O", 0.396, 0.3253, 0.8917], ["O", 0.2555, 0.1857, 0.5077], ["Si", 0.8061, 0.3136, 0.6903], ["N", 0.0177, 0.0933, 0.8241], ["O", 0.6105, 0.8353, 0.7248], ["Si", 0.7585, 0.2331, 0.8909], ["N", 0.4098, 0.901, 0.6185], ["O", 0.818, 0.787, 0.5417], ["Si", 0.7574, 0.5799, 0.7878], ["Si", 0.1439, 0.2348, 0.4866], ["N", 0.9679, 0.9046, 0.8618], ["N", 0.8905, 0.5252, 0.7824], ["O", 0.0801, 0.1919, 0.758], ["O", 0.3259, 0.1639, 0.7431], ["Si", 0.3942, 0.4639, 0.5209], ["O", 0.0763, 0.5197, 0.8347], ["N", 0.1169, 0.134, 0.985], ["O", 0.4658, 0.4584, 0.4808], ["O", 0.3389, 0.6532, 0.6345], ["O", 0.7184, 0.0243, 0.7362], ["O", 0.3607, 0.7711, 0.4235], ["O", 0.9378, 0.0602, 0.7182], ["N", 0.1993, 0.2475, 0.6177], ["Si", 0.189, 0.8647, 0.7564], ["Si", 0.9572, 0.4634, 0.8209], ["O", 0.8572, 0.6889, 0.8915], ["Si", 0.8459, 0.9717, 0.736], ["Si", 0.4009, 0.462, 0.8769], ["O", 0.7906, 0.6454, 0.4767], ["O", 0.9836, 0.3271, 0.8136], ["Si", 0.3822, 0.2079, 0.5242], ["O", 0.5868, 0.6852, 0.9473], ["Si", 0.1701, 0.0995, 0.9419], ["Si", 0.14, 0.5073, 0.8762], ["O", 0.6693, 0.0122, 0.9538], ["O", 0.8854, 0.3689, 0.6544], ["O", 0.6323, 0.889, 0.5652], ["Si", 0.5722, 0.6353, 0.9035], ["O", 0.4209, 0.1166, 0.5567], ["O", 0.1746, 0.4853, 0.6631], ["Si", 0.9489, 0.3843, 0.9263], ["O", 0.3896, 0.1053, 0.8553], ["O", 0.2347, 0.8267, 0.4978], ["Si", 0.6398, 0.4409, 0.8511], ["O", 0.8386, 0.3983, 0.4468], ["O", 0.6729, 0.1821, 0.4555], ["O", 0.1063, 0.1463, 0.4533], ["O", 0.6421, 0.8057, 0.4948], ["O", 0.1827, 0.3608, 0.4666], ["Si", 0.4328, 0.9949, 0.657], ["O", 0.5733, 0.5314, 0.6159], ["O", 0.84, 0.3527, 0.5241], ["N", 0.9924, 0.8384, 0.9329], ["N", 0.8977, 0.2843, 0.7271], ["O", 0.4703, 0.1951, 0.488], ["Si", 0.7139, 0.9769, 0.8733], ["N", 0.374, 0.4232, 0.6424], ["N", 0.2363, 0.9743, 0.9528], ["O", 0.3693, 0.5493, 0.7857], ["O", 0.5601, 0.7654, 0.7953], ["O", 0.8745, 0.4838, 0.8583], ["O", 0.6944, 0.4763, 0.8104], ["O", 0.4516, 0.5651, 0.9023], ["Si", 0.6047, 0.1323, 0.9504], ["Si", 0.727, 0.3292, 0.5497], ["Si", 0.6501, 0.7724, 0.8304], ["O", 0.6851, 0.2294, 0.9308], ["O", 0.1945, 0.8757, 0.8858], ["O", 0.303, 0.75, 0.9372], ["O", 0.6517, 0.2296, 0.5306], ["Si", 0.9055, 0.3026, 0.6125], ["O", 0.2131, 0.8225, 0.6428], ["Ga", 0.9274, 0.4329, 0.7404], ["O", 0.8393, 0.8506, 0.4635], ["Si", 0.4546, 0.4425, 0.7916], ["O", 0.6579, 0.4472, 0.5501], ["N", 0.1285, 0.6479, 0.9791], ["Si", 0.5759, 0.7263, 0.7498], ["O", 0.4618, 0.5501, 0.5495], ["N", 0.4978, 0.4481, 0.8397], ["O", 0.003, 0.8513, 0.6485], ["O", 0.1726, 0.6037, 0.4535], ["O", 0.2505, 0.7438, 0.7657], ["O", 0.7539, 0.6879, 0.8177], ["O", 0.2411, 0.3649, 0.7337], ["Si", 0.6709, 0.2562, 0.6314], ["O", 0.2695, 0.4713, 0.8646], ["N", 0.9447, 0.3508, 0.974], ["O", 0.442, 0.8729, 0.5213], ["N", 0.3864, 0.1066, 0.6304], ["O", 0.0679, 0.4163, 0.9038], ["O", 0.4523, 0.6883, 0.7345], ["Si", 0.2737, 0.2715, 0.7659], ["O", 0.269, 0.577, 0.7185], ["O", 0.2643, 0.5075, 0.5138], ["O", 0.2834, 0.9599, 0.7665], ["O", 0.3867, 0.3371, 0.5409], ["Si", 0.8888, 0.8205, 0.8978], ["Ga", 0.3608, 0.265, 0.6294], ["Si", 0.5765, 0.8997, 0.5217], ["N", 0.7196, 0.2173, 0.6736], ["N", 0.4724, 0.1329, 0.9292], ["Si", 0.1213, 0.9002, 0.6644], ["O", 0.7514, 0.4287, 0.7145], ["O", 0.6523, 0.6681, 0.567], ["N", 0.5418, 0.302, 0.6254], ["O", 0.0469, 0.2659, 0.5174], ["Si", 0.3194, 0.7819, 0.6167], ["O", 0.3514, 0.9818, 0.6955], ["O", 0.8397, 0.8608, 0.7085], ["O", 0.1315, 0.0298, 0.648]]}, "definitions": "The barrier for holes is the channel's valence edge less the insulator's, and that for electrons is the insulator's conduction edge less the channel's. By our own rule, the glass's valence edge passes over one filled level for every 20 anions, which in oxides usually puts it 0.2 to 0.7 eV under the highest, and with nitrogen can put it further. Its conduction edge passes over up to as many empty levels that are spread over fewer than ten atoms.", "notes_on_the_results": {"why_null": "Most of this design's stacks have no gap, so charge can cross their interfaces and pin the line-up. The mean barriers are left null, as are those of each stack with no gap."}, "run_times": ["r²SCAN and HSE06 on the channel's crystal in our DFT code (8 atoms): 91 s on 16 vCPUs (AMD EPYC).", "melt, quench and vibrations of the glass with PET-MAD, 6 runs (119 atoms): 2,761 to 3,071 s each on 4 vCPUs (AMD EPYC).", "r²SCAN relaxation of the glass in our DFT code, 5 runs (119 atoms): 201 to 391 s each on 16 vCPUs (Intel Xeon).", "levels of the glass in our DFT code, once with HSE06 and twice with dielectric-dependent PBE0, 5 runs (119 atoms): 186 to 902 s each on 16 vCPUs (AMD EPYC, Intel Xeon).", "r²SCAN relaxation of the glass in our DFT code, with no result: 1,004 s on 16 vCPUs (Intel Xeon).", "melt and quench of the insulator on the channel with PET-MAD, 10 runs (265 atoms): 810 to 1,502 s each on 16 vCPUs (AMD EPYC, Intel Xeon).", "r²SCAN relaxation of the stack in our DFT code, 10 runs (265 atoms): 335 to 1,090 s each on 16 vCPUs (AMD EPYC, Intel Xeon)."]}